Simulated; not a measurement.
{"formula": "SrRu2O6", "space_group": "P6_3/mcm", "property": "altermagnetism and spin splitting", "method": {"name": "r²SCAN", "program": "dft", "known_error": "Its classing of a given order agreed with a second analysis for all 137 antiferromagnets in our tests, so it is as sure as the calculated order and structure."}, "notes": ["The remaining notes are on the crystal's structure and ground state.", "r²SCAN can choose the wrong magnetic order, or give one to a crystal that really has none."], "caution": "The crystal's structure or ground state is in some doubt; see the notes after the results.", "structure": {"cell": {"a": 5.203, "c": 10.598}, "sites": [["Sr", "2a", 0, 0, 0.25], ["Ru", "4d", "1/3", "2/3", 0], ["O", "12k", 0.3779, 0, 0.0994]], "relaxed_in": "r²SCAN", "starting_structure": "a calculated one from the Open Quantum Materials Database"}, "values": {"is_altermagnet": false, "largest_spin_moment_within_a_sphere_μB": 1.41, "best_other_order_less_best_altermagnet_meV_per_magnetic_atom": -147}, "measured": ["Measured on Sr(RuO3)2 (P-31m): ordered moment 1.34 μB (for Ru, 40 K, neutron powder diffraction).", "Measured on SrRu2O6 (P-31m): ordered moment 1.3 μB (for Ru).", "Measured on SrRu2O6 (P-31m): ordered moment 1.4 μB (for Ru, roughly)."], "ground_state": {"method": "r²SCAN", "program": "dft", "energy_above_hull_meV_per_atom": 0, "magnetic_order": "antiferromagnetic"}, "notes_on_the_results": {"notes": ["In the calculated order, spins are opposed in all of the Ru–Ru pairs at 3.00 Å. The real crystal's pattern can be another.", "It isn't an altermagnet, since an inversion takes one spin's atoms to the other's, which makes the two spins' bands the same at every k-point. Of the orders that were searched, the best altermagnet lies 147 meV per Ru higher. That compares the best order of each sort on the structure and k-points of the search's rougher runs, and so leaves out what each gains by relaxing.", "The remaining notes are on the crystal's structure and ground state.", "Without a U, the gap in r²SCAN of a compound with moments on an open d shell can be several times too narrow.", "The ground state leaves out spin–orbit coupling, which is strong on Ru, and can change or remove the moments, and with them the order and any gap."]}}